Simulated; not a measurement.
{"formula": "Y3Au2Ge4", "space_group": "C2/m", "property": "Mössbauer parameters", "of": {"nucleus": "197Au"}, "method": {"name": "r²SCAN", "program": "dft", "known_error": "Those of linear gold(I) were 11 to 38% too small, and those of square-planar gold(III) up to 1.9 mm/s off, most of all where the measured one is near zero."}, "notes": ["Spin–orbit coupling is left out, which can move the gradients at and beside Au. In our tests it moved some heavy elements' by next to nothing, and Bi's in Bi₂Se₃ by over half.", "The line was fitted to shifts from −1.47 to +2.45 mm/s, so one outside that range may be further off."], "structure": {"cell": {"a": 10.848, "b": 4.352, "c": 8.329, "beta": 102.44}, "sites": [["Y", "2a", 0, 0, 0], ["Y", "4i", 0.335, 0, 0.3307], ["Au", "4i", 0.3782, 0, 0.7087], ["Ge", "4i", 0.0439, 0, 0.3761], ["Ge", "4i", 0.2912, 0, 0.9605]], "relaxed_in": "r²SCAN", "starting_structure": "a calculated one from the Alexandria database"}, "values": {"sites": {"Au": {"isomer_shift_mm_per_s": null, "quadrupole_splitting_mm_per_s": 2.21, "Vzz_1e21_V_per_m2": 20.8, "asymmetry": 0.11, "Vzz_axis": "at 81° to its shortest bond (to Ge)"}}}, "ground_state": {"method": "r²SCAN", "program": "dft", "energy_above_hull_meV_per_atom": 23, "magnetic_order": "none"}, "notes_on_the_results": {"notes": ["The parameters are for atoms at rest. Velocities are for the γ ray of 77.3 keV. The splitting has the sign of eQVzz, for the ground level's tabulated quadrupole moment Q of +547 mb (Stone, IAEA, INDC(NDS)-0833, 2021).", "At Au the isomer shift comes out as +3.89 mm/s.", "By Löwdin's projections in the DFT code, Au's d orbitals hold 9.55 electrons, and dxy + dx²−y² − (dxz + dyz)/2 − dz² is −0.09, with z along the axis of Vzz. These counts move charge from anions to cations, so they compare only between sites with like neighbours, and to about 0.03 electron. A positive imbalance makes Vzz more positive, but uneven p orbitals, which aren't counted, often outweigh it.", "The isomer shift is against a source in Pt, from the density at the nucleus by a straight line that is fitted to the measured shifts of 12 sites. It misses those by nearly a fifth of their range, so the shift isn't given as a value."]}, "run_times": {"this_property": ["r²SCAN single point with electric field gradients (9 atoms, 2,430 k-points): 61 s on 16 vCPUs (Intel Xeon).", "r²SCAN single point with electric field gradients on a coarser k-mesh as a check (9 atoms, 1,080 k-points): 2.4 min on 4 vCPUs (Intel Xeon).", "r²SCAN single point (9 atoms, 480 k-points): 14 s on 16 vCPUs (AMD EPYC).", "Together these used 30 vCPU-minutes."]}}